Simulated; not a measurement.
{"material": "amorphous Sb₃₇Ga₁₇Te₄₀Se₆", "nominal_atomic_percent": {"Ga": 17.0, "Sb": 37.0, "Se": 6.0, "Te": 40.0}, "how_its_cells_were_made": "A learned potential (a NEP) cooled 6 melts of about 100 atoms (starting temperature 1200 K) at 0.7 K/ps, under 0.3 GPa, and another, PET-MAD, annealed them. VASP, in r²SCAN+rVV10 without spin, then relaxed each glass's atoms and volume at 0 K. The melts were cooled under a load, which was chosen to bring six trial glasses near their measured densities. So fast a quench leaves more disorder than a real glass has, and the composition may really crystallise or unmix.", "cell": "Number 2 of 6. One cell's values scatter about the glass's.", "atoms_in_the_cell": {"Ga": 17, "Sb": 37, "Se": 6, "Te": 40}, "structure": {"method": "A learned potential's quench, last relaxed in r²SCAN+rVV10 by our DFT code.", "cubic_cell_side_angstrom": 14.879, "positions_angstrom": {"Ga": [[3.92, 6.66, 0.39], [14.29, 7.19, 11.72], [0.63, 5.07, 14.58], [13.39, 13.52, 10.66], [11.19, 0.64, 8.61], [8.51, 5.13, 9.69], [4.06, 5.84, 3.38], [6.25, 11.92, 0.81], [14.38, 10.44, 13.3], [1.73, 7.76, 12.36], [7.89, 9.69, 2.93], [11.04, 10.22, 4.35], [5.48, 14.37, 12.71], [0.15, 14.84, 8.27], [10.81, 7.1, 2.4], [4.35, 6.19, 9.48], [2.91, 14.19, 5.26]], "Sb": [[11.43, 10.22, 10.82], [0.93, 4.77, 9.6], [3.84, 11.6, 4.86], [7.64, 10.15, 9.58], [4.49, 3.47, 6.7], [14.41, 7.0, 1.18], [14.34, 5.93, 3.85], [11.54, 3.45, 2.12], [14.62, 11.22, 6.61], [13.52, 4.03, 7.96], [14.16, 3.13, 3.22], [7.9, 13.35, 3.92], [9.19, 0.91, 3.02], [2.42, 12.78, 1.56], [1.67, 9.69, 5.08], [2.14, 13.19, 11.74], [7.1, 1.62, 1.11], [7.07, 14.03, 6.61], [7.95, 6.51, 5.11], [0.08, 11.12, 2.21], [6.22, 4.09, 13.1], [8.43, 2.81, 6.94], [3.36, 2.18, 2.04], [10.99, 7.98, 9.04], [1.56, 0.16, 3.15], [14.17, 12.98, 4.33], [6.4, 6.94, 12.25], [10.66, 13.92, 1.41], [5.93, 11.39, 6.86], [9.39, 14.26, 10.17], [2.51, 2.51, 8.59], [8.97, 7.66, 13.24], [9.88, 2.19, 12.95], [5.13, 11.73, 9.65], [1.17, 14.21, 14.3], [0.79, 2.7, 0.85], [8.87, 10.37, 12.18]], "Se": [[5.16, 4.89, 1.46], [12.65, 8.75, 12.85], [9.91, 4.71, 7.78], [8.79, 9.86, 5.12], [12.86, 13.67, 8.26], [2.7, 5.73, 13.43]], "Te": [[11.58, 5.8, 4.54], [5.24, 7.26, 5.2], [0.18, 1.95, 6.62], [3.66, 1.07, 13.8], [11.84, 5.72, 0.38], [2.23, 13.36, 7.67], [2.45, 8.95, 7.77], [7.61, 3.78, 4.38], [10.39, 6.17, 11.26], [9.58, 11.95, 8.54], [2.71, 3.81, 4.46], [5.22, 11.87, 13.32], [12.1, 1.33, 0.19], [7.67, 2.94, 10.92], [13.54, 12.36, 14.87], [2.38, 7.58, 2.28], [5.24, 10.18, 2.65], [8.75, 11.16, 0.93], [5.72, 14.1, 2.23], [6.76, 6.69, 8.56], [12.38, 2.48, 10.03], [13.97, 4.66, 12.45], [12.56, 9.29, 6.24], [5.58, 8.48, 14.46], [5.5, 14.51, 10.08], [1.83, 9.75, 14.07], [4.16, 3.89, 10.64], [11.38, 12.9, 4.2], [5.08, 0.88, 5.45], [11.77, 9.45, 2.0], [3.66, 8.43, 10.68], [11.31, 13.7, 12.16], [8.05, 0.04, 13.79], [10.61, 1.27, 6.15], [2.53, 6.13, 7.43], [0.41, 0.53, 10.89], [13.73, 7.38, 9.15], [0.05, 11.39, 10.84], [8.66, 4.03, 14.73], [8.15, 7.08, 2.3]]}}, "density": {"method": "The volume that VASP's r²SCAN+rVV10 gave after the learned potential's quench.", "known_error": "It was about 4% under the measured density in 32 chalcogenide glasses and films.", "g_per_cm3": 5.68}, "thermal_conductivity": {"method": "Calculated by the harmonic theory of Allen and Feldman, in r²SCAN+rVV10 without spin, by our plane-wave PAW DFT code. That relaxed the cell's atoms again at its volume, to 0.003 eV/Å, and found its force constants by perturbation theory, at 420 eV and Γ. They were interpolated to 4×4×4 wavevectors, with the long-ranged forces of the Born charges. A mode's diffusivity sums its couplings to the others by the heat flux, and we gave that sum's delta function a Gaussian's standard deviation of 0.31 meV, which is four spacings of the lower half of the modes. The modes have Bose–Einstein statistics, and the structure is frozen at every temperature. Anharmonicity, the long free paths of sound waves, any electrons' heat and a film's interfaces are left out.", "known_error": "It usually reads low, and it failed its check on changes. For about 35 chalcogenide glasses and films at room temperature, it gave a median of about 0.75 of the measured value, and 0.6 to 1.15 for eight in ten. Most bulk selenides read about 0.7, as did Ge₂Sb₂Te₅, the best-measured film, while one laboratory's films and two Te-rich glasses mostly read high. It followed the changes among bulk Ge–Ga–Se glasses, but among like tellurides it did worse than assuming none. Other temperatures are unchecked, and many such glasses soften or crystallise below 600 K.", "at_300_k_w_per_m_k": 0.14, "along_x_y_and_z_at_300_k_w_per_m_k": [0.145, 0.136, 0.138], "by_temperature_w_per_m_k": {"100 K": 0.132, "150 K": 0.137, "200 K": 0.139, "250 K": 0.139, "300 K": 0.14, "400 K": 0.141, "500 K": 0.141, "600 K": 0.141}}, "dielectric_response": {"method": "Perturbation theory in r²SCAN+rVV10 by our DFT code, on one shifted k-point, with the ions' part from the harmonic modes at Γ. One soft mode can dominate that part in a cell.", "known_error": "These weren't checked against measurements, and defect levels in a quenched cell's gap can inflate them. In 99 chalcogenide cells the electronic constant was a median 6% above that of a method in VASP, and the static one 9%. In this cell, the program warned that the k-points may be too few for this response.", "electronic_dielectric_constant": 16.5, "static_dielectric_constant": 38.4, "mean_born_charges_e": {"Ga": 2.4, "Sb": 1.37, "Se": -2.51, "Te": -1.91}}, "run_times": ["r²SCAN+rVV10 relaxation, perturbation theory with a field and Allen–Feldman sums in our DFT code (100 atoms): 4,505 s on 16 vCPUs (AMD EPYC)."]}